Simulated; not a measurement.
{"step": "SiH2F2* → SiH2F* + F*", "face": "PtSi(011)", "about": "Part of a network of reactions for the thermal atomic layer deposition of PtSi on itself. The slab was cut from the crystal at rev-vdW-DF2's lattice (a = 5.657, b = 3.626, c = 5.967 Å), and is 8.2 Å thick, with its lowest 50% of atoms held and Si outermost. In rev-vdW-DF2 it had the lowest surface energy of 37 endings of 9 low-index faces that aren't polar, each in its smallest cell, at chemical potentials midway between those of the film's equilibria with its two neighbouring solids. In rev-vdW-DF2's tests of this slab with Cl, CO and an adatom, a finer k-mesh than the energies' moved an energy of adsorption by up to 0.02 eV (1.4%), and more held layers by 0.11 eV (9.7%), where the percentages are of those energies' mean size.", "method": "Plane-wave PAW DFT in our DFT code. rev-vdW-DF2 made the structures and vibrations, from starts that learned potentials proposed, and r²SCAN+rVV10, optB88-vdW and RPBE are single points on those structures. optB88-vdW is close kin to rev-vdW-DF2, so their agreement shows little, and RPBE has no dispersion, so it binds large fragments too weakly. A star marks what is adsorbed. Each fragment is alone in its cell on a clean face, where a film that grows is crowded and rough. Energies are electronic, with no zero-point energy unless they say so. The slab is Pt48Si48, with its lowest 48 atoms held, in a cell of 1.58 nm² by 27.5 Å, with a dipole correction. Its k-mesh is 2×2 shifted for structures and 2×2 shifted for energies, which are extrapolated from a Gaussian smearing of 0.2 eV. Each energy had a search for lower electronic states. rev-vdW-DF2's also tested for a magnet, and the other methods have spin only where it found one. Wavenumbers are with the slab held still, so by the reduced mass the stretch of a bond to one of its atoms is too low, by up to about half where that atom is much the lighter. Reactants and products are each at their lowest found, and apart, from runs that aren't among those timed here. For a metal complex that any cycle doses, a whole silane, H2, O2, O3 and N2O, that is only among the forms in which it lands from the gas. Free molecules and solids were relaxed in rev-vdW-DF2 too, in cells and meshes of their own, and each method has one cutoff for them and the slab. Atoms count as bonded within 1.22 times the sum of their covalent radii plus 0.1 Å, and hollows of different stacking aren't told apart.", "search": "The learned potential PET-MAD began 18 scans and 40 guesses with the bonds half made, and refined the lowest, which it also tried at 24 other places. Another learned potential climbed from 32 copies of the lowest tops. DFT tried 3 of the lowest paths, and a lower one may exist. Moves between sites and conformers are taken to be faster than the step. One calculator jumped between all these structures, which is the likely cause of any warning on its trajectory's energy.", "known_errors": ["Against 15 barriers of small molecules on Ru, Rh, Ir and NiAl, derived from measurements (three are those of functionals that match molecular beams, one of them RPBE), the mean absolute error was 0.41 eV (46% of the mean size) in rev-vdW-DF2, 0.50 (55%) in r²SCAN+rVV10, 0.35 (39%) in optB88-vdW and 0.16 (18%) in RPBE. On average rev-vdW-DF2 put the 7 from the gas 0.56 eV (77%) too low, the 5 splittings on the surface 0.29 eV (31%) too low and the 3 recombinations 0.28 eV (22%) too high. In rev-vdW-DF2, 29 differences between them of over 0.2 eV (0.87 on average) were 58% off, and 86% had the right sign. So rev-vdW-DF2 missed our pass mark (0.2 eV and 25%, with differences under 50% off and 85% right in sign). RPBE met it. Trends between faces are barely tested. No measured case had a halogen, a precursor or a large ligand, or was on Mo or a silicide.", "A random 162 steps were searched again on PET-MAD alone, about three times as hard and from another seed. In rev-vdW-DF2 its top was over 0.1 eV lower (about 14% of a typical barrier) in 24, and that much higher in 11. Only 10 of the lower ones were converged saddles that lead to the products, and those were at most 0.5 eV lower.", "As a test of the program alone, VASP made r²SCAN+rVV10 single points on the same structures for 1099 steps of smaller fragments without spin. Its barriers differed from our DFT code's by a mean 0.004 eV (0.6% of their mean size), and by at most 0.03."], "outcome": "The top is a saddle that was converged on DFT's forces, with a negative curvature along its mode. DFT relaxations from its two sides gave the structures before and after it. Those could stop at 0.05 eV/Å, so either may be a shelf and no true minimum.", "top_above_the_reactants_eV": {"rev-vdW-DF2": 0.66, "r²SCAN+rVV10": 0.59, "optB88-vdW": 0.73, "RPBE": 0.93, "range": "0.34 eV, 47% of their mean size (0.14 eV without RPBE)"}, "top_above_the_free_molecule_eV": {"rev-vdW-DF2": 0.42, "r²SCAN+rVV10": 0.31, "optB88-vdW": 0.43, "RPBE": 1.05, "range": "0.74 eV, 134% of their mean size (0.12 eV without RPBE)", "signs": "agree"}, "reaction_energy_eV": {"rev-vdW-DF2": -1.06, "r²SCAN+rVV10": -1.33, "optB88-vdW": -1.01, "RPBE": -1.06, "range": "0.32 eV, 29% of their mean size (0.32 eV without RPBE)", "signs": "agree"}, "rates": {"about": "By transition-state theory, at kT/h over the highest in free energy of the top and the two sides, with no tunnelling, diffusion or count of equivalent paths. Where two fragments meet, a constant is per site, and is to be multiplied by both coverages. The adsorbate's atoms vibrate harmonically on a rigid slab, with imaginary modes and those under 50 cm⁻¹ raised to that, which understates the entropy of what is loosely bound.", "°C": [200, 300, 400], "forward": {"rev-vdW-DF2_zero_point_change_to_the_top_eV": -0.04, "rev-vdW-DF2_prefactor_over_the_top_at_300_°C_per_s": "2.1e+11", "log10_rate_constant_per_s": {"rev-vdW-DF2": [4.7, 5.9, 6.7], "r²SCAN+rVV10": [5.5, 6.5, 7.2], "optB88-vdW": [3.9, 5.2, 6.1], "RPBE": [1.8, 3.5, 4.7], "range": [3.7, 3.0, 2.5], "range_without_RPBE": [1.6, 1.3, 1.1]}}, "backward": {"rev-vdW-DF2_zero_point_change_to_the_top_eV": -0.01, "rev-vdW-DF2_prefactor_over_the_top_at_300_°C_per_s": "2.0e+12", "log10_rate_constant_per_s": {"rev-vdW-DF2": [-5.9, -2.7, -0.5], "r²SCAN+rVV10": [-7.9, -4.4, -1.9], "optB88-vdW": [-6.2, -3.0, -0.7], "RPBE": [-8.8, -5.1, -2.5], "range": [2.9, 2.4, 2.0], "range_without_RPBE": [2.0, 1.7, 1.4]}}, "from_the_gas": {"about": "Of an ideal gas that is trapped at every collision, and then either leaves or takes this step, on 15 sites a nm².", "collisions_per_site_and_s_at_10_Pa": [9800.0, 8900.0, 8200.0], "log10_chance_per_collision": {"rev-vdW-DF2": [-8.4, -7.4, -6.7], "r²SCAN+rVV10": [-7.1, -6.4, -5.9], "optB88-vdW": [-8.4, -7.4, -6.7], "RPBE": [-15.1, -12.9, -11.4], "range": [8.0, 6.5, 5.5], "range_without_RPBE": [1.3, 1.0, 0.8]}}}, "in_rev-vdW-DF2": {"apart": {"SiH2F2*": "no bond to the slab", "F*": "F to 1 Si", "SiH2F*": "Si to 1 Si"}, "along_the_path": {"before": {"eV_against_the_top_on_the_structures_mesh": -0.65, "parting_F1–Si2_Å": 1.6, "bonded": "no bond to the slab"}, "top": {"eV_against_the_top_on_the_structures_mesh": 0.0, "parting_F1–Si2_Å": 1.87, "bonded": "F to 1 Si"}, "after": {"eV_against_the_top_on_the_structures_mesh": -1.4, "parting_F1–Si2_Å": 3.12, "bonded": "F to 1 Si; Si to 1 Pt"}}, "at_the_top": {"bonds_to_the_slab_Å": {"F1–Si(s)": [1.81]}, "own_bonds_Å": {"F1–Si2": 1.87, "Si2–H3": 1.47, "Si2–H4": 1.48, "Si2–F5": 1.61}, "bader_charge_e": -0.28, "bader_charges_e": {"F1": -0.91, "Si2": 2.73, "H3": -0.64, "H4": -0.62, "F5": -0.84}, "work_function_eV": {"clean": 5.07, "with_it": 5.09}, "largest_move_of_a_slab_atom_Å": 0.19, "wavenumbers_cm-1": "223i 55 74 105 114 197 264 432 484 710 761 845 884 2165 2252", "structure_Å": "F1 0.00 0.00 1.56; Si2 -1.81 -0.26 1.96; H3 -2.22 1.14 1.76; H4 -2.82 -1.32 1.75; F5 -1.36 -0.52 3.48; Si(s) 0.46 0.01 -0.19"}}, "notes": ["SiH2F2* is taken as it lands from the gas, with no full bond from its Si to the slab. A form with one may be much lower, and may be the one in which it lands on another face.", "In RPBE the reactant lies above the free molecule at this structure, so that method's rates here mean little."], "run_times": ["a search for a fragment's poses with the learned potential PET-MAD (101 atoms): 452 s on 16 vCPUs (AMD EPYC).", "a search for a step's saddles with the learned potential PET-MAD (101 atoms): 2,072 s on 16 vCPUs (Intel Xeon).", "rev-vdW-DF2 search for a saddle and its ends in our DFT code, with the learned potential PET-MAD choosing the steps (101 atoms): 3,905 s on 16 vCPUs (Intel Xeon).", "rev-vdW-DF2 relaxation of a slab in our DFT code (96 atoms): 43 s on 16 vCPUs (AMD EPYC).", "rev-vdW-DF2 single point on a slab in our DFT code, with a search for lower electronic states, 3 runs (96 to 101 atoms): 36 to 480 s each on 16 vCPUs (AMD EPYC, Intel Xeon).", "r²SCAN+rVV10 single point on a slab in our DFT code, with a search for lower electronic states, 2 runs (96 to 101 atoms): 139 to 938 s each on 16 vCPUs (AMD EPYC, Intel Xeon).", "optB88-vdW single point on a slab in our DFT code, with a search for lower electronic states, 2 runs (96 to 101 atoms): 39 to 42 s each on 16 vCPUs (AMD EPYC).", "RPBE single point on a slab in our DFT code, with a search for lower electronic states, 2 runs (96 to 101 atoms): 25 to 32 s each on 16 vCPUs (AMD EPYC).", "searches for saddles and their ends with a learned potential, and not DFT (101 atoms): 8 s on one shared H100.", "rev-vdW-DF2 force constants of an adsorbate by finite differences in our DFT code (101 atoms): 596 s on 16 vCPUs (AMD EPYC)."]}